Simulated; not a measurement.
{"formula": "Ta4VGe3", "space_group": "I4/mcm", "property": "plasma frequency and Fermi velocity", "method": {"name": "r²SCAN", "program": "The DFT code and BoltzTraP2 26.3.1", "known_error": "In our tests on 28 metals, its plasma frequencies missed the measured ones by 13% in the median and were mostly too high, most of all in the magnets Fe and FeSn, at 1.7 and 2.6 times the measured."}, "notes": ["BoltzTraP2 interpolated the bands from 560 irreducible k-points. The sums over the Fermi surface are at 300 K, without spin–orbit coupling. The plasma frequency is Drude's, unscreened. All electrons are taken to have one mean free path λ, which isn't calculated. Correlations that make electrons heavier are left out.", "These are the figures of the magnetic order that is given, and can change much with that order."], "caution": "The crystal's structure or ground state is in some doubt; see the notes after the results.", "structure": {"cell": {"a": 10.066, "c": 5.007}, "sites": [["Ta", "16k", 0.0781, 0.2226, 0], ["V", "4b", 0, 0.5, 0.25], ["Ge", "4a", 0, 0, 0.25], ["Ge", "8h", 0.1596, 0.6596, 0]], "relaxed_in": "r²SCAN", "starting_structure": "a calculated one from the Alexandria database"}, "values": {"plasma_frequency_eV": 2.11, "rms_fermi_velocity_1e5_m_per_s": 2.7, "resistivity_times_mean_free_path_1e-16_ohm_m2": 35.5, "lowest_plasma_frequency_eV": 1.95, "highest_plasma_frequency_eV": 2.4, "resistivity_times_mean_free_path_along_best_axis_1e-16_ohm_m2": 31.7, "resistivity_times_mean_free_path_along_worst_axis_1e-16_ohm_m2": 37.8}, "ground_state": {"method": "r²SCAN", "program": "dft", "energy_above_hull_meV_per_atom": 10, "magnetic_order": "antiferromagnetic"}, "notes_on_the_results": {"notes": ["The plasma frequency is 1.95 eV in the ab plane and 2.40 along c, with a root mean square of 2.11. On their own k-mesh, these sums have 0.37 states per eV and atom at the Fermi level.", "The resistivity times λ is 37.8 × 10⁻¹⁶ Ω m² in the ab plane and 31.7 along c, with a harmonic mean of 35.5.", "The remaining notes are on the crystal's structure and ground state.", "Only some starts reach its moments, and DFT often gives such a metal moments that the real one lacks, so this one's may not be real."]}, "run_times": {"this_property": ["r²SCAN single point with band energies, 7 runs (16 atoms, 360 k-points, spin-polarised): from 27 s (bands at 42 k-points) to 2.7 min (bands at 560 k-points) on 16 vCPUs (AMD EPYC), summing to 13 min.", "BoltzTraP2, band interpolation and Boltzmann transport, 4 runs (16 atoms): from 5 s (16 bands, 210 irreducible k-points) to 11 s (18 bands, 560 irreducible k-points) on 4 vCPUs (Intel Xeon), summing to 31 s.", "Together these used 3.4 vCPU-hours."]}}